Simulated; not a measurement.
{"formula": "Y6C3S2", "space_group": "C2/m", "property": "Bader charges", "method": {"name": "r²SCAN, with Bader's analysis of the density", "program": "our DFT code", "known_error": "In our tests on over 100 crystals, our DFT code's and VASP's mean charges of an element differed by 0.01 e in the median, and by about 0.3 e at most, in perchlorates, where our DFT code's match a calculation with all the electrons."}, "notes": ["Sites are numbered by element in the order of the structure's list, and are given only where an element's atoms differ by 0.05 e or more.", "A Bader charge is not an oxidation state: in a salt it's usually smaller, and in an alloy it also counts how the atoms share the space.", "Our own script averages the atoms' charges, and gives any maximum of the density on a bond between two like atoms of a non-metal or metalloid to those atoms.", "Electrons between the atoms, as in an electride, count as an atom's unless the density has a maximum there."], "caution": "The crystal's structure or ground state is in some doubt; see the notes after the results.", "values": {"mean_charges_e": {"Y": 1.71, "C": -2.37, "S": -1.58}, "charges_of_unlike_sites_e": {"C1": -2.44, "C2": -2.33}, "mean_basin_volumes_Å3": {"Y": 17.0, "C": 21.9, "S": 28.2}}, "structure": {"cell": {"a": 6.389, "b": 11.059, "c": 6.7, "beta": 108.68}, "sites": [["Y", "4i", 0.2584, 0, 0.7946], ["Y", "8j", 0.2338, 0.1697, 0.2103], ["C", "2a", 0, 0, 0], ["C", "4g", 0, 0.3317, 0], ["S", "4h", 0, 0.1659, 0.5]], "relaxed_in": "r²SCAN", "starting_structure": "a calculated one from the Alexandria database"}, "ground_state": {"method": "r²SCAN", "program": "our DFT code", "energy_above_hull_meV_per_atom": 0, "magnetic_order": "ferromagnetic", "kind_of_order_is_decided_in_this_method": false}, "notes_on_the_results": {"notes": ["The remaining notes are on the crystal's structure and ground state.", "The magnetic order is undecided, since no order with opposed spins was tried. DFT often gives a metal weak moments that the real one lacks, so this one's may not be real."]}, "run_times": {"this_property": ["Our DFT code, r²SCAN single point with Bader charges (11 atoms, 448 k-points, spin-polarised): 52 s on 16 vCPUs (AMD EPYC)."]}}